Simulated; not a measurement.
{"formula": "YNi12", "space_group": "I4/mmm", "property": "Bader charges", "method": {"name": "r²SCAN, with Bader's analysis of the density", "program": "our DFT code", "known_error": "In our tests on over 100 crystals, our DFT code's and VASP's mean charges of an element differed by 0.01 e in the median, and by about 0.3 e at most, in perchlorates, where our DFT code's match a calculation with all the electrons."}, "notes": ["Sites are numbered by element in the order of the structure's list, and are given only where an element's atoms differ by 0.05 e or more.", "A Bader charge is not an oxidation state: in a salt it's usually smaller, and in an alloy it also counts how the atoms share the space.", "Our own script averages the atoms' charges, and gives any maximum of the density on a bond between two like atoms of a non-metal or metalloid to those atoms.", "Electrons between the atoms, as in an electride, count as an atom's unless the density has a maximum there.", "The remaining notes are on the crystal's structure and ground state.", "r²SCAN can give a metal moments that are too large, or that the real one lacks, and can choose the wrong order."], "structure": {"cell": {"a": 8.14, "c": 4.644}, "sites": [["Y", "2a", 0, 0, 0], ["Ni", "8f", 0.25, 0.25, 0.25], ["Ni", "8i", 0.3559, 0, 0], ["Ni", "8j", 0.275, 0.5, 0]], "relaxed_in": "r²SCAN", "starting_structure": "a calculated one, made by putting other elements into a structure from the Materials Project or the Crystallography Open Database and relaxing it with the learned potential PET-OMat"}, "values": {"mean_charges_e": {"Y": 1.77, "Ni": -0.15}, "charges_of_unlike_sites_e": {"Ni1": -0.19, "Ni2": -0.04, "Ni3": -0.21}, "mean_basin_volumes_Å3": {"Y": 13.5, "Ni": 11.7}}, "ground_state": {"method": "r²SCAN", "program": "our DFT code", "energy_above_hull_meV_per_atom": 46, "magnetic_order": "ferromagnetic"}, "run_times": {"this_property": ["Our DFT code, r²SCAN single point with Bader charges (13 atoms, 648 k-points, spin-polarised): 48 s on 16 vCPUs (Intel Xeon)."]}}